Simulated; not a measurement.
{"formula": "Ag3TaTe4", "space_group": "P-43m", "property": "Seebeck coefficient against doping and temperature", "of": {"carriers": "holes"}, "method": {"name": "Boltzmann equation at a constant relaxation time, on r²SCAN's bands with spin–orbit coupling and without rVV10", "program": "The DFT code and BoltzTraP2 26.3.1", "known_error": "In our only tests with gaps over 1 eV in r²SCAN, on three oxides and TiCoSb, whose gaps reach 2.2 eV, it fell short of all 14 measured coefficients, typically by a third."}, "notes": ["BoltzTraP2 interpolated the bands from 82 k-points that symmetry leaves distinct, and misses further points near the edges by about 2 meV.", "Each mass is that of one parabolic band with as many holes and the same conductivity or Seebeck coefficient.", "While one sign of carrier conducts, the coefficient depends on how the relaxation time changes with energy, and not on its length. The second set of values has scattering in proportion to the density of states, which in doped crystals missed measurements by more, nearly always falling short, and sometimes had the wrong sign.", "Doping only moves the Fermi level in the static crystal's bands, which is crude at 10²¹ per cm³. Phonon drag and polarons are left out, and whether the crystal can be so doped or so heated isn't calculated.", "The remaining notes are on the crystal's structure and ground state.", "r²SCAN+rVV10 puts Cu's and Ag's filled d levels too high, so such a compound's gap is typically 0.6 to 1.1 eV too narrow, and can close.", "With spin–orbit coupling a gap in r²SCAN+rVV10 is usually too narrow, so it needn't be nearer the real one than the gap without."], "structure": {"cell": {"a": 6.353}, "sites": [["Ag", "3c", 0, 0.5, 0.5], ["Ta", "1b", 0.5, 0.5, 0.5], ["Te", "4e", 0.2548, 0.2548, 0.2548]], "relaxed_in": "r²SCAN+rVV10", "starting_structure": "a calculated one from the Alexandria database"}, "values": {"net_doping_per_cm3": [1e+18, 1e+19, 1e+20, 1e+21], "seebeck_coefficient_microvolt_per_K": {"300 K": [474, 280, 118, 44], "600 K": [585, 388, 206, 77], "900 K": [649, 454, 264, 104]}, "seebeck_coefficient_with_scattering_by_density_of_states_microvolt_per_K": {"300 K": [413, 220, 65, 14], "600 K": [506, 310, 128, 23], "900 K": [566, 369, 180, 39]}, "conductivity_over_relaxation_time_1e18_per_ohm_m_s": {"300 K": [0.052, 0.51, 4.8, 35], "600 K": [0.045, 0.45, 4.3, 32], "900 K": [0.039, 0.39, 3.7, 29]}, "undoped_seebeck_coefficient_microvolt_per_K": {"900 K": 411}, "undoped_seebeck_coefficient_with_scattering_by_density_of_states_microvolt_per_K": {"900 K": 662}, "undoped_conductivity_over_relaxation_time_1e18_per_ohm_m_s": {"900 K": 0.0032}, "undoped_carriers_of_each_sign_per_cm3": {"900 K": 6.2e+16}, "fermi_level_below_the_valence_band_top_eV": {"300 K": [-0.08, -0.01, 0.08, 0.28], "600 K": [-0.22, -0.1, 0.04, 0.27], "900 K": [-0.39, -0.21, -0.02, 0.24]}, "conductivity_mass_in_electron_masses": {"300 K": [0.54, 0.55, 0.59, 0.82], "600 K": [0.62, 0.62, 0.66, 0.87], "900 K": [0.72, 0.73, 0.75, 0.98]}, "seebeck_mass_in_electron_masses": {"300 K": [0.86, 0.87, 0.95, 1.5], "600 K": [1.0, 1.0, 1.1, 1.3], "900 K": [1.1, 1.1, 1.2, 1.3]}, "highest_power_factor_over_relaxation_time_1e10_W_per_m_K2_s": {"300 K": 7.4, "600 K": 23, "900 K": 36}, "doping_at_that_power_factor_per_cm3": {"300 K": 7e+20, "600 K": 4e+20, "900 K": 5e+20}, "seebeck_coefficient_at_that_power_factor_microvolt_per_K": {"300 K": 55, "600 K": 116, "900 K": 150}, "with_a_coefficient_of_at_least_100_microvolt_per_K": {"highest_power_factor_over_relaxation_time_1e10_W_per_m_K2_s": {"300 K": 6.7}, "doping_at_that_power_factor_per_cm3": {"300 K": 1e+20}, "seebeck_coefficient_at_that_power_factor_microvolt_per_K": {"300 K": 103}}, "gap_of_these_bands_eV": 1.33}, "ground_state": {"method": "r²SCAN+rVV10", "program": "dft", "energy_above_hull_meV_per_atom": 0, "magnetic_order": "none"}, "notes_on_the_results": {"notes": ["The bands have a gap of 1.33 eV, against a gap of 1.45 eV without spin–orbit coupling.", "Within 0.3 eV of their top, the valence bands have maxima at R (one valley, shared by 2 bands). Valleys with a barrier of under 15 meV between them count as one.", "The undoped values hang on the gap, and the coefficient above all on the assumption that electrons and holes have the same relaxation time. At 900 K they hold only for a perfect crystal, since a real one's defects can outnumber so few carriers. At 300 and 600 K the gap is too wide for the sums to give them.", "The highest power factor is sought among the dopings of 10¹⁷ to 10²¹ per cm³ that give the coefficient the carriers' own sign, and leave the Fermi level within 0.5 eV of the gap. At 300 K its coefficient is under 100 μV/K in size, so the carriers' own conduction of heat would leave a poor thermoelectric."]}, "run_times": {"this_property": ["r²SCAN single point, 2 runs (8 atoms): 11 s (256 k-points) and 12 s (32 k-points) on 4 vCPUs (AMD EPYC).", "r²SCAN single point with band energies, 2 runs (8 atoms, 32 k-points): 11 s (bands at 13 k-points) and 16 s (bands at 19 k-points) on 4 vCPUs (AMD EPYC).", "r²SCAN+SOC single point with band energies, 3 runs (8 atoms, 32 k-points): from 14 s (bands at 20 k-points) to 34 s (bands at 83 k-points) on 16 vCPUs (AMD EPYC), summing to 63 s.", "BoltzTraP2, band interpolation and Boltzmann transport (8 atoms, 18 bands, 82 irreducible k-points): 6 s on 4 vCPUs (AMD EPYC).", "BoltzTraP2, band interpolation and search for valleys (8 atoms, 18 bands, 82 irreducible k-points): 2 s on 4 vCPUs (AMD EPYC).", "Together these used 21 vCPU-minutes."]}}